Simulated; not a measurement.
{"formula": "Ba3SrTi4O12", "space_group": "I4mm", "property": "Seebeck coefficient against doping and temperature", "of": {"carriers": "holes"}, "method": {"name": "Boltzmann equation at a constant relaxation time, on HSE06's bands with spin–orbit coupling, as our own script fitted them to its levels and r²SCAN's", "program": "The DFT code and BoltzTraP2 26.3.1"}, "notes": ["BoltzTraP2 interpolated the bands from 133 k-points that symmetry leaves distinct, and misses further points near the edges by about 1 meV.", "Each mass is that of one parabolic band with as many holes and the same conductivity or Seebeck coefficient.", "While one sign of carrier conducts, the coefficient depends on how the relaxation time changes with energy, and not on its length. The second set of values has scattering in proportion to the density of states, which in doped crystals missed measurements by more, nearly always falling short, and sometimes had the wrong sign.", "Doping only moves the Fermi level in the static crystal's bands, which is crude at 10²¹ per cm³. Phonon drag and polarons are left out, and whether the crystal can be so doped or so heated isn't calculated.", "The remaining notes are on the crystal's structure and ground state.", "The gap in r²SCAN is typically 20 to 30% too narrow, by our tests."], "caution": "Some of these results are doubtful; see the notes after them.", "structure": {"cell": {"a": 7.912, "c": 8.123}, "sites": [["Ba", "2a", 0, 0, 0], ["Ba", "4b", 0, 0.5, 0.0006], ["Sr", "2a", 0, 0, 0.5089], ["Ti", "8c", 0.2492, 0.2492, 0.2591], ["O", "8c", 0.2466, 0.2466, 0.4848], ["O", "8d", 0.2476, 0, 0.7399], ["O", "8d", 0.2492, 0, 0.2408]], "relaxed_in": "r²SCAN", "starting_structure": "an ordered model of a disordered alloy, made by putting other elements into a structure from the Materials Project or the Crystallography Open Database and relaxing it with the learned potential PET-OMat"}, "values": {"net_doping_per_cm3": [1e+18, 1e+19, 1e+20, 1e+21], "seebeck_coefficient_microvolt_per_K": {"300 K": [632, 435, 242, 72], "600 K": [711, 513, 316, 131], "900 K": [762, 564, 367, 180]}, "seebeck_coefficient_with_scattering_by_density_of_states_microvolt_per_K": {"300 K": [577, 381, 199, 62], "600 K": [674, 476, 281, 97], "900 K": [716, 517, 320, 126]}, "seebeck_coefficient_by_axis_microvolt_per_K": {"a": {"300 K": [633, 435, 242, 72], "600 K": [709, 510, 313, 125], "900 K": [752, 554, 356, 165]}, "c": {"300 K": [549, 352, 156, 250], "600 K": [958, 764, 582, 427], "900 K": [1012, 814, 614, 393]}}, "conductivity_over_relaxation_time_1e18_per_ohm_m_s": {"300 K": [0.019, 0.19, 1.9, 17], "600 K": [0.018, 0.18, 1.7, 16], "900 K": [0.016, 0.16, 1.6, 15]}, "conductivity_over_relaxation_time_by_axis_1e18_per_ohm_m_s": {"a": {"300 K": [0.029, 0.29, 2.8, 26], "600 K": [0.026, 0.26, 2.6, 24], "900 K": [0.023, 0.23, 2.3, 21]}, "c": {"300 K": [0.00045, 0.0044, 0.036, 0.11], "600 K": [0.00057, 0.0058, 0.059, 1.0], "900 K": [0.0019, 0.019, 0.19, 2.8]}}, "fermi_level_below_the_valence_band_top_eV": {"300 K": [-0.12, -0.06, 0.0, 0.12], "600 K": [-0.3, -0.19, -0.06, 0.1], "900 K": [-0.51, -0.33, -0.14, 0.07]}, "conductivity_mass_in_electron_masses": {"300 K": [1.5, 1.5, 1.5, 1.6], "600 K": [1.6, 1.6, 1.6, 1.7], "900 K": [1.8, 1.8, 1.8, 1.9]}, "seebeck_mass_in_electron_masses": {"300 K": [2.9, 2.9, 2.9, 2.5], "600 K": [2.7, 2.7, 2.7, 2.5], "900 K": [2.7, 2.7, 2.7, 2.7]}, "highest_power_factor_over_relaxation_time_1e10_W_per_m_K2_s": {"300 K": 13, "600 K": 29, "900 K": 48}, "doping_at_that_power_factor_per_cm3": {"300 K": 3e+20, "600 K": 7e+20, "900 K": 1e+21}, "seebeck_coefficient_at_that_power_factor_microvolt_per_K": {"300 K": 156, "600 K": 159, "900 K": 180}, "gap_of_these_bands_eV": 3.32}, "ground_state": {"method": "r²SCAN", "program": "dft", "energy_above_hull_meV_per_atom": 6, "magnetic_order": "none"}, "notes_on_the_results": {"notes": ["The bands are r²SCAN's, corrected by a fit to HSE06's own levels at 35 k-points. Near the edges the fit misses a point that is left out of it by about 2 meV, on average.", "The bands have a gap of 3.32 eV, against a gap of 2.24 eV in r²SCAN with spin–orbit coupling.", "Within 0.3 eV of their top, the valence bands have maxima at the zone-boundary point k = (0, 0, 1) (one valley), at the zone-boundary point k = (0, 0, 1) (one valley, shared by 2 bands, 0.26 eV lower) and at Γ (one valley, 0.30 eV lower). Here k is in the reciprocal axes of the conventional cell. Valleys with a barrier of under 15 meV between them count as one.", "The values without an axis are for grains of all orientations side by side. It can conduct under 5% as well along c as it does at best, so the coefficient there is of little use.", "The highest power factor is sought among the dopings of 10¹⁷ to 10²¹ per cm³ that give the coefficient the carriers' own sign, and leave the Fermi level within 0.5 eV of the gap. At 900 K it is still rising at one of those limits."], "on_the_method": {"known_error": "In our only tests with gaps over 1 eV in r²SCAN, on three oxides and TiCoSb, whose gaps reach 2.2 eV, it fell short of all 14 measured coefficients, typically by a third."}}, "run_times": {"this_property": ["r²SCAN+SOC single point with band energies, 5 runs (20 atoms, 32 k-points): from 15 s (bands at 5 k-points) to 54 s (bands at 80 k-points) on 16 vCPUs (AMD EPYC), summing to 2.6 min.", "Gaussian-process model of a hybrid's correction to the bands, 3 runs: 2 s each on 4 vCPUs (AMD EPYC), summing to 6 s.", "HSE06+SOC single point with band energies, 3 runs (20 atoms, 16 k-points, light settings): from 4.1 min to 4.5 min (both of those: bands at 9 k-points) on 16 vCPUs (AMD EPYC), summing to 13 min.", "BoltzTraP2, band interpolation and Boltzmann transport (20 atoms, 34 bands, 133 irreducible k-points): 13 s on 4 vCPUs (AMD EPYC).", "BoltzTraP2, band interpolation and search for valleys (20 atoms, 34 bands, 133 irreducible k-points): 2 s on 4 vCPUs (AMD EPYC).", "Together these used 4.2 vCPU-hours."]}}